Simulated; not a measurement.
{"series": "Capture at the levels of Sb_Ga in wurtzite GaN", "what_changes": "the charge", "about": "These values are gathered from the members' own records, and the series may have further members that aren't given here. A pair of members is compared in the methods that have both. The methods disagree on it if two put it in opposite orders, each by more than any stated margin, and it's otherwise too close to tell if one is within that margin. Signs are counted likewise. A percentage is null where the mean size is within the margin. Agreement between methods doesn't show that they're right.", "quantities": [{"quantity": "the level above the valence band, in eV", "methods_and_checks": ["DFT, in supercells of 120 to 224 sites, with the screened hybrid HSE06, r²SCAN with 1/ε∞ of exact exchange (DD-r²SCAN), the middle-range hybrid HISS and plain r²SCAN. Each has its own band edges and its own curves, along the line between the two charges' minima. A small v is a vacancy. HSE06's levels passed their lab check, missing 55 measured ones, mostly in Si, Ge and GaN, by 0.13 eV on average (10% of the gap), while HISS's and r²SCAN's failed it. HSE06's differences within a host missed by 0.14 eV, nearly their own mean size, its only three in oxides were about 0.4 eV too shallow, and no gate oxide or silicon nitride was checked."], "members": [{"member": "(+2/+1)", "HSE06": 2.62, "DD-r²SCAN": 2.83, "HISS": 3.18, "r²SCAN": 1.93}, {"member": "(+1/0)", "note": "Its own record has further notes.", "HSE06": 2.74, "DD-r²SCAN": 2.99, "HISS": 3.13, "r²SCAN": 2.22}], "agreement": {"margin": 0.03, "all methods": {"on_each_member's_sign": {"disagree": 0}, "on_each_pair's_order": {"agree": 0}}, "DD-r²SCAN against HSE06": {"on_each_member's_sign": {"disagree": 0}, "on_each_pair's_order": {"disagree": 0}, "mean_difference": 0.23, "mean_absolute_difference_as_percent_of_the_mean_size": 8.6, "mean_absolute_difference_in_changes_between_members_as_percent_of_their_mean_size": 33.3}, "HISS against HSE06": {"on_each_member's_sign": {"disagree": 0}, "on_each_pair's_order": {"agree": 0}, "mean_difference": 0.475, "mean_absolute_difference_as_percent_of_the_mean_size": 17.7, "mean_absolute_difference_in_changes_between_members_as_percent_of_their_mean_size": 141.7}, "r²SCAN against HSE06": {"on_each_member's_sign": {"disagree": 0}, "on_each_pair's_order": {"disagree": 0}, "mean_difference": -0.605, "mean_absolute_difference_as_percent_of_the_mean_size": 22.6, "mean_absolute_difference_in_changes_between_members_as_percent_of_their_mean_size": 141.7}}}, {"quantity": "the mean of the two charges' relaxation energies, in eV", "methods_and_checks": ["DFT, in supercells of 120 to 224 sites, with the screened hybrid HSE06, r²SCAN with 1/ε∞ of exact exchange (DD-r²SCAN), the middle-range hybrid HISS and plain r²SCAN. Each has its own band edges and its own curves, along the line between the two charges' minima. A small v is a vacancy. These missed their lab check: 20 in HSE06, mostly in GaN, were too large by 0.17 eV on average (53% of their mean), as an offset and not a factor, though changes within a host were good to 28%."], "members": [{"member": "(+2/+1)", "note": "HSE06's, DD-r²SCAN's, HISS's and r²SCAN's rest on an extended curve.", "HSE06": 0.71, "DD-r²SCAN": 0.81, "HISS": 0.94, "r²SCAN": 0.63}, {"member": "(+1/0)", "note": "Its own record has further notes. r²SCAN's rests on an extended curve.", "DD-r²SCAN": 1.08, "r²SCAN": 0.88}]}, {"quantity": "the classical barrier to capturing an electron, in eV, where the level is in the gap and the curves give one under 2.5", "methods_and_checks": ["DFT, in supercells of 120 to 224 sites, with the screened hybrid HSE06, r²SCAN with 1/ε∞ of exact exchange (DD-r²SCAN), the middle-range hybrid HISS and plain r²SCAN. Each has its own band edges and its own curves, along the line between the two charges' minima. A small v is a vacancy. These missed their lab check: half of 16 in HSE06 were 0.12 to 2.3 eV where the measured activation energy is under 0.09, so a high one doesn't show that the real capture is slow."], "members": [{"member": "(+2/+1)", "note": "HSE06's, DD-r²SCAN's, HISS's and r²SCAN's rest on an extended curve.", "HSE06": 0.0, "DD-r²SCAN": 0.02, "HISS": 0.0, "r²SCAN": 0.01}, {"member": "(+1/0)", "note": "Its own record has further notes.", "HSE06": 0.04, "DD-r²SCAN": 0.0, "HISS": 0.0}]}, {"quantity": "the classical barrier to capturing a hole, in eV, where the level is in the gap and the curves give one under 2.5", "methods_and_checks": ["DFT, in supercells of 120 to 224 sites, with the screened hybrid HSE06, r²SCAN with 1/ε∞ of exact exchange (DD-r²SCAN), the middle-range hybrid HISS and plain r²SCAN. Each has its own band edges and its own curves, along the line between the two charges' minima. A small v is a vacancy. These missed their lab check: half of 16 in HSE06 were 0.12 to 2.3 eV where the measured activation energy is under 0.09, so a high one doesn't show that the real capture is slow."], "members": [{"member": "(+2/+1)"}, {"member": "(+1/0)", "note": "Its own record has further notes. HSE06's, DD-r²SCAN's and r²SCAN's rest on an extended curve."}]}]}